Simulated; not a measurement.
{"material": "amorphous Al₀.₇Ti₀.₃O₁.₆₅ on 4H-SiC", "family": "amorphous insulators on GaN and silicon carbide", "design": {"channel": "4H-SiC", "host": "Al", "guest": "Ti", "share": 0.3, "nitrogen": 0}, "what": "one periodic stack of amorphous Al₀.₇Ti₀.₃O₁.₆₅ and 4H-SiC(0001), with two interfaces", "formula": "Al28Ti12C120H24O78Si120", "method": "Quenched from the melt with the learned potential PET-MAD, and partly relaxed in r²SCAN with the channel's inner planes held. The barriers use this stack's line-up, HSE06 edges for the channel, and dielectric-dependent PBE0 edges for the vibrating glass. The channel is two mirrored halves, whose backs are capped with hydrogen and face each other across a gap.", "check_against_measurements": {"summary": "Barriers for holes were compared with 18 photoemission values from three groups, mostly of simple oxides on GaN. A change of insulator within one group's values was 0.63 eV off, against 1.03 eV for predicting no change, but among the metal oxides alone it was hardly better than predicting no change. Barriers for electrons failed the same check (1.6 eV off, no better than no change), and oxynitrides, the interface's own dipole and the other properties are unchecked.", "properties": {"barrier for holes": {"bar": "missed, with an error in a change of 0.63 eV, where 0.5 was allowed and predicting no change gives 1.03", "least_change_taken_as_resolved": "0.65 eV"}}, "failed": {"barrier for electrons": "an error in a change of 1.63 eV, against a bar of 0.50 and 1.60 for predicting no change"}}, "known_limit": "Against 12 measured cases on GaN and SiC, ten of this method's conduction edges were within about 0.8 eV, as often high as low. MgO's was about 3 eV too low, and that of an oxide of Al and Ti 1.5 eV too high. So a change in the barrier for electrons between insulators was no better than predicting none.", "caveats": ["By our own rule, a cell is partly crystallised if its cations' strongest Bragg peak is over half a perfect crystal's. Glassy ones have 0.15 to 0.4 of it, and some lie between.", "The hybrid's gaps of these glasses can miss those of real films by about 2 eV either way. Silica's is 9.9 eV against a measured 8.9 (Afanas'ev and Stesmans, 2000), and MgO's barriers on GaN are 2.3 eV for holes and 0.1 for electrons, against a measured 1.2 and 2.8 (Supardan and colleagues, 2019)."], "why_null": "On GaN, this method put the conduction edge about 3 eV too low for MgO, and 1.5 eV too high for an oxide of Al and Ti, so it gives no barrier for electrons for insulators like those.", "against_photoemission": "This very pair wasn't compared. In the check's Al₂O₃ on 4H-SiC, the insulator's conduction edge over the channel's valence edge is 0.82 eV below one group's measured value, and the barrier for holes is 0.71 eV above one group's measured value. This design may miss by another amount.", "quench_ps": 13.8, "partly_crystallised": false, "strongest_bragg_peak_of_the_cations": 0.27, "barriers_ev": {"electrons": null, "holes": 2.677}, "r2scan_gap_at_one_k_point_ev": 1.568, "largest_force_left_ev_angstrom": 0.123, "structure_from_learned_potential": {"lattice_angstrom": [[9.228, 5.328, 0.0], [-9.228, 5.328, 0.0], [0.0, 0.0, 44.904]], "sites_fractional": [["Si", 0.0011, 0.5062, 0.6126], ["Si", 0.1765, 0.8325, 0.6099], ["Si", 0.9946, 0.9974, 0.6112], ["Si", 0.168, 0.3359, 0.6108], ["Si", 0.337, 0.6663, 0.6094], ["Si", 0.3241, 0.1592, 0.6125], ["Si", 0.504, 0.5019, 0.6093], ["Si", 0.6677, 0.8353, 0.6096], ["Si", 0.5016, 0.0008, 0.609], ["Si", 0.6647, 0.3305, 0.6098], ["Si", 0.8317, 0.6636, 0.6109], ["Si", 0.8329, 0.1671, 0.6103], ["C", 0.1696, 0.6648, 0.5959], ["C", 0.3358, 0.0016, 0.596], ["C", 0.162, 0.1647, 0.5973], ["C", 0.3365, 0.5009, 0.5959], ["C", 0.5004, 0.8338, 0.596], ["C", 0.495, 0.3296, 0.5976], ["C", 0.6687, 0.6682, 0.5958], ["C", 0.8338, 0.0006, 0.5959], ["C", 0.6665, 0.1655, 0.5952], ["C", 0.8325, 0.499, 0.5966], ["C", 0.0034, 0.8324, 0.5985], ["C", 0.0006, 0.3368, 0.5979], ["Si", 0.1669, 0.6658, 0.5542], ["Si", 0.3338, 0.0007, 0.5541], ["Si", 0.1655, 0.1661, 0.5548], ["Si", 0.3338, 0.5002, 0.554], ["Si", 0.4998, 0.8334, 0.5539], ["Si", 0.4985, 0.3322, 0.5548], ["Si", 0.6671, 0.6668, 0.554], ["Si", 0.8339, 0.0004, 0.5541], ["Si", 0.6666, 0.1664, 0.5538], ["Si", 0.8334, 0.4998, 0.5546], ["Si", 0.0006, 0.8332, 0.555], ["Si", 1.0, 0.3344, 0.5551], ["C", 0.1667, 0.5, 0.5403], ["C", 0.3333, 0.8333, 0.5403], ["C", 0.1667, 1.0, 0.5403], ["C", 0.3333, 0.3333, 0.5403], ["C", 0.5, 0.6667, 0.5403], ["C", 0.5, 0.1667, 0.5403], ["C", 0.6667, 0.5, 0.5403], ["C", 0.8333, 0.8333, 0.5403], ["C", 0.6667, 1.0, 0.5403], ["C", 0.8333, 0.3333, 0.5403], ["C", 0.0, 0.6667, 0.5403], ["C", 0.0, 0.1667, 0.5403], ["Si", 0.1667, 0.5, 0.4981], ["Si", 0.3333, 0.8333, 0.4981], ["Si", 0.1667, 1.0, 0.4981], ["Si", 0.3333, 0.3333, 0.4981], ["Si", 0.5, 0.6667, 0.4981], ["Si", 0.5, 0.1667, 0.4981], ["Si", 0.6667, 0.5, 0.4981], ["Si", 0.8333, 0.8333, 0.4981], ["Si", 0.6667, 1.0, 0.4981], ["Si", 0.8333, 0.3333, 0.4981], ["Si", 0.0, 0.6667, 0.4981], ["Si", 0.0, 0.1667, 0.4981], ["C", 0.1667, 0.6667, 0.4841], ["C", 0.3333, 0.0, 0.4841], ["C", 0.1667, 0.1667, 0.4841], ["C", 0.3333, 0.5, 0.4841], ["C", 0.5, 0.8333, 0.4841], ["C", 0.5, 0.3333, 0.4841], ["C", 0.6667, 0.6667, 0.4841], ["C", 0.8333, 0.0, 0.4841], ["C", 0.6667, 0.1667, 0.4841], ["C", 0.8333, 0.5, 0.4841], ["C", 0.0, 0.8333, 0.4841], ["C", 0.0, 0.3333, 0.4841], ["Si", 0.1667, 0.6667, 0.4421], ["Si", 0.3333, 0.0, 0.4421], ["Si", 0.1667, 0.1667, 0.4421], ["Si", 0.3333, 0.5, 0.4421], ["Si", 0.5, 0.8333, 0.4421], ["Si", 0.5, 0.3333, 0.4421], ["Si", 0.6667, 0.6667, 0.4421], ["Si", 0.8333, 0.0, 0.4421], ["Si", 0.6667, 0.1667, 0.4421], ["Si", 0.8333, 0.5, 0.4421], ["Si", 0.0, 0.8333, 0.4421], ["Si", 0.0, 0.3333, 0.4421], ["C", 1.0, 0.5, 0.4282], ["C", 0.1667, 0.8333, 0.4282], ["C", 0.0, 0.0, 0.4282], ["C", 0.1667, 0.3333, 0.4282], ["C", 0.3333, 0.6667, 0.4282], ["C", 0.3333, 0.1667, 0.4282], ["C", 0.5, 0.5, 0.4282], ["C", 0.6667, 0.8333, 0.4282], ["C", 0.5, 1.0, 0.4282], ["C", 0.6667, 0.3333, 0.4282], ["C", 0.8333, 0.6667, 0.4282], ["C", 0.8333, 0.1667, 0.4282], ["Si", 1.0, 0.5, 0.386], ["Si", 0.1667, 0.8333, 0.386], ["Si", 0.0, 0.0, 0.386], ["Si", 0.1667, 0.3333, 0.386], ["Si", 0.3333, 0.6667, 0.386], ["Si", 0.3333, 0.1667, 0.386], ["Si", 0.5, 0.5, 0.386], ["Si", 0.6667, 0.8333, 0.386], ["Si", 0.5, 1.0, 0.386], ["Si", 0.6667, 0.3333, 0.386], ["Si", 0.8333, 0.6667, 0.386], ["Si", 0.8333, 0.1667, 0.386], ["C", 0.1667, 0.6667, 0.3719], ["C", 0.3333, 0.0, 0.3719], ["C", 0.1667, 0.1667, 0.3719], ["C", 0.3333, 0.5, 0.3719], ["C", 0.5, 0.8333, 0.3719], ["C", 0.5, 0.3333, 0.3719], ["C", 0.6667, 0.6667, 0.3719], ["C", 0.8333, 0.0, 0.3719], ["C", 0.6667, 0.1667, 0.3719], ["C", 0.8333, 0.5, 0.3719], ["C", 0.0, 0.8333, 0.3719], ["C", 0.0, 0.3333, 0.3719], ["H", 0.1667, 0.6667, 0.3481], ["H", 0.3333, 0.0, 0.3481], ["H", 0.1667, 0.1667, 0.3481], ["H", 0.3333, 0.5, 0.3481], ["H", 0.5, 0.8333, 0.3481], ["H", 0.5, 0.3333, 0.3481], ["H", 0.6667, 0.6667, 0.3481], ["H", 0.8333, 0.0, 0.3481], ["H", 0.6667, 0.1667, 0.3481], ["H", 0.8333, 0.5, 0.3481], ["H", 0.0, 0.8333, 0.3481], ["H", 0.0, 0.3333, 0.3481], ["Si", 0.9981, 0.5023, 0.0002], ["Si", 0.173, 0.8413, 0.0015], ["Si", 0.0035, 0.0044, 0.999], ["Si", 0.1641, 0.3355, 0.0008], ["Si", 0.3308, 0.666, 0.9978], ["Si", 0.335, 0.1737, 0.0012], ["Si", 0.5056, 0.5046, 0.9983], ["Si", 0.6695, 0.8375, 0.9985], ["Si", 0.5014, 0.0055, 0.0013], ["Si", 0.6662, 0.334, 0.9992], ["Si", 0.8356, 0.6727, 0.9995], ["Si", 0.8289, 0.1676, 0.9989], ["C", 0.168, 0.6704, 0.0138], ["C", 0.336, 0.0063, 0.0153], ["C", 0.1664, 0.1704, 0.0141], ["C", 0.3354, 0.502, 0.0128], ["C", 0.4994, 0.8342, 0.0122], ["C", 0.5022, 0.3386, 0.0139], ["C", 0.6688, 0.6706, 0.0135], ["C", 0.8359, 0.0032, 0.013], ["C", 0.6668, 0.1693, 0.0152], ["C", 0.8323, 0.504, 0.0131], ["C", 0.0024, 0.8372, 0.0136], ["C", 0.9976, 0.3345, 0.0141], ["Si", 0.1672, 0.6673, 0.0558], ["Si", 0.334, 0.0012, 0.0567], ["Si", 0.1662, 0.1673, 0.0561], ["Si", 0.3341, 0.5005, 0.0554], ["Si", 0.4998, 0.833, 0.0552], ["Si", 0.5006, 0.3346, 0.0558], ["Si", 0.667, 0.6671, 0.0556], ["Si", 0.8338, 0.0006, 0.0554], ["Si", 0.6669, 0.1672, 0.0563], ["Si", 0.8329, 0.5007, 0.0556], ["Si", 1.0, 0.8338, 0.0559], ["Si", 0.9992, 0.3331, 0.0559], ["C", 0.1667, 0.5, 0.07], ["C", 0.3333, 0.8333, 0.07], ["C", 0.1667, 1.0, 0.07], ["C", 0.3333, 0.3333, 0.07], ["C", 0.5, 0.6667, 0.07], ["C", 0.5, 0.1667, 0.07], ["C", 0.6667, 0.5, 0.07], ["C", 0.8333, 0.8333, 0.07], ["C", 0.6667, 1.0, 0.07], ["C", 0.8333, 0.3333, 0.07], ["C", 0.0, 0.6667, 0.07], ["C", 0.0, 0.1667, 0.07], ["Si", 0.1667, 0.5, 0.1121], ["Si", 0.3333, 0.8333, 0.1121], ["Si", 0.1667, 1.0, 0.1121], ["Si", 0.3333, 0.3333, 0.1121], ["Si", 0.5, 0.6667, 0.1121], ["Si", 0.5, 0.1667, 0.1121], ["Si", 0.6667, 0.5, 0.1121], ["Si", 0.8333, 0.8333, 0.1121], ["Si", 0.6667, 1.0, 0.1121], ["Si", 0.8333, 0.3333, 0.1121], ["Si", 0.0, 0.6667, 0.1121], ["Si", 0.0, 0.1667, 0.1121], ["C", 0.1667, 0.6667, 0.1262], ["C", 0.3333, 0.0, 0.1262], ["C", 0.1667, 0.1667, 0.1262], ["C", 0.3333, 0.5, 0.1262], ["C", 0.5, 0.8333, 0.1262], ["C", 0.5, 0.3333, 0.1262], ["C", 0.6667, 0.6667, 0.1262], ["C", 0.8333, 0.0, 0.1262], ["C", 0.6667, 0.1667, 0.1262], ["C", 0.8333, 0.5, 0.1262], ["C", 0.0, 0.8333, 0.1262], ["C", 0.0, 0.3333, 0.1262], ["Si", 0.1667, 0.6667, 0.1682], ["Si", 0.3333, 0.0, 0.1682], ["Si", 0.1667, 0.1667, 0.1682], ["Si", 0.3333, 0.5, 0.1682], ["Si", 0.5, 0.8333, 0.1682], ["Si", 0.5, 0.3333, 0.1682], ["Si", 0.6667, 0.6667, 0.1682], ["Si", 0.8333, 0.0, 0.1682], ["Si", 0.6667, 0.1667, 0.1682], ["Si", 0.8333, 0.5, 0.1682], ["Si", 0.0, 0.8333, 0.1682], ["Si", 0.0, 0.3333, 0.1682], ["C", 1.0, 0.5, 0.1821], ["C", 0.1667, 0.8333, 0.1821], ["C", 0.0, 0.0, 0.1821], ["C", 0.1667, 0.3333, 0.1821], ["C", 0.3333, 0.6667, 0.1821], ["C", 0.3333, 0.1667, 0.1821], ["C", 0.5, 0.5, 0.1821], ["C", 0.6667, 0.8333, 0.1821], ["C", 0.5, 1.0, 0.1821], ["C", 0.6667, 0.3333, 0.1821], ["C", 0.8333, 0.6667, 0.1821], ["C", 0.8333, 0.1667, 0.1821], ["Si", 1.0, 0.5, 0.2243], ["Si", 0.1667, 0.8333, 0.2243], ["Si", 0.0, 0.0, 0.2243], ["Si", 0.1667, 0.3333, 0.2243], ["Si", 0.3333, 0.6667, 0.2243], ["Si", 0.3333, 0.1667, 0.2243], ["Si", 0.5, 0.5, 0.2243], ["Si", 0.6667, 0.8333, 0.2243], ["Si", 0.5, 1.0, 0.2243], ["Si", 0.6667, 0.3333, 0.2243], ["Si", 0.8333, 0.6667, 0.2243], ["Si", 0.8333, 0.1667, 0.2243], ["C", 0.1667, 0.6667, 0.2383], ["C", 0.3333, 0.0, 0.2383], ["C", 0.1667, 0.1667, 0.2383], ["C", 0.3333, 0.5, 0.2383], ["C", 0.5, 0.8333, 0.2383], ["C", 0.5, 0.3333, 0.2383], ["C", 0.6667, 0.6667, 0.2383], ["C", 0.8333, 0.0, 0.2383], ["C", 0.6667, 0.1667, 0.2383], ["C", 0.8333, 0.5, 0.2383], ["C", 0.0, 0.8333, 0.2383], ["C", 0.0, 0.3333, 0.2383], ["H", 0.1667, 0.6667, 0.2622], ["H", 0.3333, 0.0, 0.2622], ["H", 0.1667, 0.1667, 0.2622], ["H", 0.3333, 0.5, 0.2622], ["H", 0.5, 0.8333, 0.2622], ["H", 0.5, 0.3333, 0.2622], ["H", 0.6667, 0.6667, 0.2622], ["H", 0.8333, 0.0, 0.2622], ["H", 0.6667, 0.1667, 0.2622], ["H", 0.8333, 0.5, 0.2622], ["H", 0.0, 0.8333, 0.2622], ["H", 0.0, 0.3333, 0.2622], ["O", 0.2087, 0.8268, 0.6457], ["Ti", 0.3976, 0.3947, 0.7322], ["O", 0.1575, 0.8077, 0.8076], ["O", 0.0829, 0.7248, 0.9174], ["O", 0.0279, 0.462, 0.7662], ["O", 0.3747, 0.6089, 0.7927], ["O", 0.8912, 0.7652, 0.8441], ["O", 0.656, 0.3116, 0.6455], ["O", 0.2337, 0.7333, 0.6934], ["O", 0.5675, 0.6483, 0.9116], ["O", 0.6621, 0.4511, 0.6976], ["O", 0.4841, 0.1108, 0.9171], ["O", 0.4879, 0.382, 0.8111], ["Al", 0.1465, 0.4963, 0.9469], ["O", 0.6717, 0.3201, 0.8507], ["Ti", 0.0245, 0.8278, 0.9375], ["O", 0.2024, 0.0656, 0.7846], ["O", 0.0118, 0.3357, 0.7096], ["Al", 0.9463, 0.2271, 0.8235], ["O", 0.5509, 0.549, 0.7481], ["O", 0.1517, 0.3363, 0.9633], ["Ti", 0.1424, 0.1875, 0.9345], ["O", 0.9261, 0.2959, 0.858], ["O", 0.5068, 0.9984, 0.647], ["Al", 0.3767, 0.8343, 0.6681], ["Al", 0.206, 0.4827, 0.7746], ["Al", 0.3196, 0.7845, 0.7308], ["O", 0.1901, 0.8483, 0.8669], ["O", 0.8173, 0.6565, 0.6472], ["O", 0.7605, 0.256, 0.9082], ["O", 0.8074, 0.2585, 0.8057], ["Al", 0.6658, 0.1777, 0.9447], ["Al", 0.7131, 0.7302, 0.9389], ["O", 0.9801, 0.1118, 0.7529], ["Al", 0.0015, 0.1721, 0.7147], ["O", 0.2443, 0.3445, 0.7593], ["O", 0.7111, 0.8577, 0.8633], ["Ti", 0.1039, 0.1659, 0.7814], ["O", 0.1347, 0.1415, 0.7011], ["Al", 0.1398, 0.0411, 0.6724], ["O", 0.33, 0.1737, 0.9647], ["Al", 0.6357, 0.1015, 0.7926], ["O", 0.8029, 0.1596, 0.9632], ["Al", 0.0088, 0.7075, 0.8326], ["O", 0.6695, 0.1118, 0.7543], ["O", 0.7157, 0.7321, 0.6944], ["Ti", 0.2795, 0.9433, 0.784], ["Al", 0.9434, 0.3006, 0.8984], ["O", 0.4045, 0.1723, 0.8628], ["Al", 0.3416, 0.4991, 0.6632], ["O", 0.2482, 0.5988, 0.74], ["Al", 0.8828, 0.8648, 0.8736], ["O", 0.3066, 0.6403, 0.9617], ["O", 0.8454, 0.6975, 0.9619], ["Al", 0.8604, 0.4144, 0.8437], ["O", 0.7429, 0.399, 0.7554], ["O", 0.4772, 0.5807, 0.8515], ["O", 0.3006, 0.3303, 0.9169], ["O", 0.057, 0.8531, 0.6874], ["Al", 0.073, 0.6896, 0.6728], ["O", 0.0031, 0.4984, 0.9644], ["O", 0.1115, 0.3296, 0.8048], ["O", 0.2881, 0.1249, 0.6478], ["Ti", 0.6582, 0.0047, 0.7232], ["Al", 0.6916, 0.7154, 0.735], ["O", 0.8918, 0.5335, 0.8127], ["Al", 0.7477, 0.8927, 0.8232], ["O", 0.3559, 0.6695, 0.6474], ["O", 0.6763, 0.8342, 0.9626], ["O", 0.8136, 0.1593, 0.6461], ["O", 0.9832, 0.5996, 0.7113], ["Al", 0.3471, 0.0368, 0.9458], ["O", 0.1925, 0.0159, 0.9195], ["O", 0.3611, 0.7226, 0.8841], ["Ti", 0.5884, 0.2596, 0.8908], ["O", 0.5088, 0.5149, 0.6469], ["Al", 0.0624, 0.4952, 0.7266], ["O", 0.8683, 0.8167, 0.9124], ["O", 0.9168, 0.0543, 0.8157], ["O", 0.4787, 0.1075, 0.8036], ["O", 0.4962, 0.0229, 0.9647], ["Ti", 0.2222, 0.0241, 0.8773], ["Al", 0.5251, 0.7141, 0.8786], ["Ti", 0.4965, 0.5535, 0.8139], ["O", 0.976, 0.9875, 0.6491], ["O", 0.0151, 0.578, 0.8597], ["Al", 0.8045, 0.8981, 0.6724], ["O", 0.6312, 0.8368, 0.747], ["Al", 0.4786, 0.4607, 0.9246], ["O", 0.1917, 0.3576, 0.6464], ["Ti", 0.171, 0.6735, 0.887], ["O", 0.5905, 0.4083, 0.906], ["O", 0.6222, 0.9437, 0.8076], ["Ti", 0.635, 0.3121, 0.7231], ["Ti", 0.0182, 0.7781, 0.726], ["O", 0.6513, 0.7308, 0.8017], ["O", 0.0227, 0.0087, 0.9622], ["O", 0.8708, 0.7674, 0.7454], ["Al", 0.6691, 0.1701, 0.6615], ["O", 0.662, 0.3206, 0.9635], ["O", 0.6603, 0.1717, 0.6999], ["Al", 0.6687, 0.5737, 0.6719], ["O", 0.0093, 0.5403, 0.648], ["O", 0.1954, 0.8543, 0.7448], ["Al", 0.5218, 0.7932, 0.7811], ["O", 0.5299, 0.5184, 0.9618], ["O", 0.4471, 0.2508, 0.7317], ["Al", 0.5026, 0.2473, 0.829], ["O", 0.4795, 0.8868, 0.7045], ["O", 0.6711, 0.8417, 0.6455], ["O", 0.0033, 0.1863, 0.913], ["O", 0.0958, 0.478, 0.9085], ["O", 0.1912, 0.8715, 0.9648], ["O", 0.377, 0.4764, 0.699], ["Al", 0.8653, 0.4216, 0.7821], ["O", 0.822, 0.0237, 0.701], ["O", 0.0605, 0.0231, 0.8695], ["O", 0.4084, 0.8651, 0.7671]]}, "structure_after_r2scan": {"lattice_angstrom": [[9.228, 5.328, 0.0], [-9.228, 5.328, 0.0], [0.0, 0.0, 44.904]], "sites_fractional": [["Si", 0.9992, 0.5034, 0.6123], ["Si", 0.174, 0.8304, 0.6099], ["Si", 0.9932, 0.9955, 0.611], ["Si", 0.1664, 0.3337, 0.6108], ["Si", 0.3352, 0.6642, 0.6092], ["Si", 0.3226, 0.1571, 0.6125], ["Si", 0.5025, 0.4998, 0.6092], ["Si", 0.666, 0.8333, 0.6096], ["Si", 0.4994, 0.9982, 0.609], ["Si", 0.6634, 0.3286, 0.6099], ["Si", 0.8301, 0.6615, 0.6107], ["Si", 0.8316, 0.1652, 0.6105], ["C", 0.1679, 0.6631, 0.5959], ["C", 0.334, 0.9996, 0.5962], ["C", 0.161, 0.1631, 0.5973], ["C", 0.3351, 0.4989, 0.596], ["C", 0.499, 0.8319, 0.596], ["C", 0.4941, 0.328, 0.5978], ["C", 0.6672, 0.6665, 0.5959], ["C", 0.8324, 0.999, 0.596], ["C", 0.665, 0.1637, 0.5954], ["C", 0.8309, 0.497, 0.5966], ["C", 0.0016, 0.8306, 0.5984], ["C", 0.9992, 0.3346, 0.598], ["Si", 0.1667, 0.6655, 0.5542], ["Si", 0.3336, 0.0003, 0.5542], ["Si", 0.1653, 0.1658, 0.5548], ["Si", 0.3336, 0.4999, 0.554], ["Si", 0.4997, 0.8331, 0.5539], ["Si", 0.4983, 0.3318, 0.5548], ["Si", 0.6668, 0.6665, 0.5541], ["Si", 0.8336, 0.0002, 0.5542], ["Si", 0.6663, 0.166, 0.5539], ["Si", 0.833, 0.4993, 0.5546], ["Si", 0.0004, 0.8328, 0.5549], ["Si", 0.9997, 0.3338, 0.5551], ["C", 0.1667, 0.5, 0.5403], ["C", 0.3333, 0.8333, 0.5403], ["C", 0.1667, 1.0, 0.5403], ["C", 0.3333, 0.3333, 0.5403], ["C", 0.5, 0.6667, 0.5403], ["C", 0.5, 0.1667, 0.5403], ["C", 0.6667, 0.5, 0.5403], ["C", 0.8333, 0.8333, 0.5403], ["C", 0.6667, 1.0, 0.5403], ["C", 0.8333, 0.3333, 0.5403], ["C", 0.0, 0.6667, 0.5403], ["C", 0.0, 0.1667, 0.5403], ["Si", 0.1667, 0.5, 0.4981], ["Si", 0.3333, 0.8333, 0.4981], ["Si", 0.1667, 1.0, 0.4981], ["Si", 0.3333, 0.3333, 0.4981], ["Si", 0.5, 0.6667, 0.4981], ["Si", 0.5, 0.1667, 0.4981], ["Si", 0.6667, 0.5, 0.4981], ["Si", 0.8333, 0.8333, 0.4981], ["Si", 0.6667, 1.0, 0.4981], ["Si", 0.8333, 0.3333, 0.4981], ["Si", 0.0, 0.6667, 0.4981], ["Si", 0.0, 0.1667, 0.4981], ["C", 0.1667, 0.6667, 0.4841], ["C", 0.3333, 0.0, 0.4841], ["C", 0.1667, 0.1667, 0.4841], ["C", 0.3333, 0.5, 0.4841], ["C", 0.5, 0.8333, 0.4841], ["C", 0.5, 0.3333, 0.4841], ["C", 0.6667, 0.6667, 0.4841], ["C", 0.8333, 0.0, 0.4841], ["C", 0.6667, 0.1667, 0.4841], ["C", 0.8333, 0.5, 0.4841], ["C", 0.0, 0.8333, 0.4841], ["C", 0.0, 0.3333, 0.4841], ["Si", 0.1667, 0.6667, 0.4421], ["Si", 0.3333, 0.0, 0.4421], ["Si", 0.1667, 0.1667, 0.4421], ["Si", 0.3333, 0.5, 0.4421], ["Si", 0.5, 0.8333, 0.4421], ["Si", 0.5, 0.3333, 0.4421], ["Si", 0.6667, 0.6667, 0.4421], ["Si", 0.8333, 0.0, 0.4421], ["Si", 0.6667, 0.1667, 0.4421], ["Si", 0.8333, 0.5, 0.4421], ["Si", 0.0, 0.8333, 0.4421], ["Si", 0.0, 0.3333, 0.4421], ["C", 1.0, 0.5, 0.4282], ["C", 0.1667, 0.8333, 0.4282], ["C", 0.0, 0.0, 0.4282], ["C", 0.1667, 0.3333, 0.4282], ["C", 0.3333, 0.6667, 0.4282], ["C", 0.3333, 0.1667, 0.4282], ["C", 0.5, 0.5, 0.4282], ["C", 0.6667, 0.8333, 0.4282], ["C", 0.5, 1.0, 0.4282], ["C", 0.6667, 0.3333, 0.4282], ["C", 0.8333, 0.6667, 0.4282], ["C", 0.8333, 0.1667, 0.4282], ["Si", 1.0, 0.5, 0.386], ["Si", 0.1667, 0.8333, 0.386], ["Si", 0.0, 0.0, 0.386], ["Si", 0.1667, 0.3333, 0.386], ["Si", 0.3333, 0.6667, 0.386], ["Si", 0.3333, 0.1667, 0.386], ["Si", 0.5, 0.5, 0.386], ["Si", 0.6667, 0.8333, 0.386], ["Si", 0.5, 1.0, 0.386], ["Si", 0.6667, 0.3333, 0.386], ["Si", 0.8333, 0.6667, 0.386], ["Si", 0.8333, 0.1667, 0.386], ["C", 0.1667, 0.6667, 0.3719], ["C", 0.3333, 0.0, 0.3719], ["C", 0.1667, 0.1667, 0.3719], ["C", 0.3333, 0.5, 0.3719], ["C", 0.5, 0.8333, 0.3719], ["C", 0.5, 0.3333, 0.3719], ["C", 0.6667, 0.6667, 0.3719], ["C", 0.8333, 0.0, 0.3719], ["C", 0.6667, 0.1667, 0.3719], ["C", 0.8333, 0.5, 0.3719], ["C", 0.0, 0.8333, 0.3719], ["C", 0.0, 0.3333, 0.3719], ["H", 0.1667, 0.6667, 0.3481], ["H", 0.3333, 0.0, 0.3481], ["H", 0.1667, 0.1667, 0.3481], ["H", 0.3333, 0.5, 0.3481], ["H", 0.5, 0.8333, 0.3481], ["H", 0.5, 0.3333, 0.3481], ["H", 0.6667, 0.6667, 0.3481], ["H", 0.8333, 0.0, 0.3481], ["H", 0.6667, 0.1667, 0.3481], ["H", 0.8333, 0.5, 0.3481], ["H", 0.0, 0.8333, 0.3481], ["H", 0.0, 0.3333, 0.3481], ["Si", 0.9978, 0.5005, 0.0006], ["Si", 0.1717, 0.8383, 0.0015], ["Si", 0.0017, 0.0017, 0.9997], ["Si", 0.1633, 0.3329, 0.0008], ["Si", 0.3289, 0.663, 0.9974], ["Si", 0.3346, 0.1716, 0.0008], ["Si", 0.5055, 0.503, 0.9987], ["Si", 0.6684, 0.8354, 0.9983], ["Si", 0.5017, 0.0054, 0.0001], ["Si", 0.6673, 0.3342, 0.9998], ["Si", 0.8347, 0.6701, 0.0003], ["Si", 0.8321, 0.1669, 0.0003], ["C", 0.1675, 0.6687, 0.0138], ["C", 0.3363, 0.0046, 0.0147], ["C", 0.1664, 0.1685, 0.014], ["C", 0.3352, 0.5, 0.0125], ["C", 0.4984, 0.8336, 0.0113], ["C", 0.5017, 0.3367, 0.0137], ["C", 0.6679, 0.6692, 0.0137], ["C", 0.8345, 0.0006, 0.0133], ["C", 0.6669, 0.1679, 0.0149], ["C", 0.8325, 0.5026, 0.0136], ["C", 0.0021, 0.8352, 0.0138], ["C", 0.9988, 0.3338, 0.0147], ["Si", 0.1671, 0.667, 0.0558], ["Si", 0.3343, 0.0009, 0.0564], ["Si", 0.1663, 0.167, 0.0561], ["Si", 0.334, 0.5001, 0.0554], ["Si", 0.4994, 0.8331, 0.0549], ["Si", 0.5004, 0.3341, 0.0558], ["Si", 0.6667, 0.6669, 0.0558], ["Si", 0.8335, 0.9999, 0.0556], ["Si", 0.6664, 0.1666, 0.0563], ["Si", 0.8329, 0.5004, 0.0559], ["Si", 1.0, 0.8334, 0.0561], ["Si", 0.9995, 0.333, 0.0562], ["C", 0.1667, 0.5, 0.07], ["C", 0.3333, 0.8333, 0.07], ["C", 0.1667, 1.0, 0.07], ["C", 0.3333, 0.3333, 0.07], ["C", 0.5, 0.6667, 0.07], ["C", 0.5, 0.1667, 0.07], ["C", 0.6667, 0.5, 0.07], ["C", 0.8333, 0.8333, 0.07], ["C", 0.6667, 1.0, 0.07], ["C", 0.8333, 0.3333, 0.07], ["C", 0.0, 0.6667, 0.07], ["C", 0.0, 0.1667, 0.07], ["Si", 0.1667, 0.5, 0.1121], ["Si", 0.3333, 0.8333, 0.1121], ["Si", 0.1667, 1.0, 0.1121], ["Si", 0.3333, 0.3333, 0.1121], ["Si", 0.5, 0.6667, 0.1121], ["Si", 0.5, 0.1667, 0.1121], ["Si", 0.6667, 0.5, 0.1121], ["Si", 0.8333, 0.8333, 0.1121], ["Si", 0.6667, 1.0, 0.1121], ["Si", 0.8333, 0.3333, 0.1121], ["Si", 0.0, 0.6667, 0.1121], ["Si", 0.0, 0.1667, 0.1121], ["C", 0.1667, 0.6667, 0.1262], ["C", 0.3333, 0.0, 0.1262], ["C", 0.1667, 0.1667, 0.1262], ["C", 0.3333, 0.5, 0.1262], ["C", 0.5, 0.8333, 0.1262], ["C", 0.5, 0.3333, 0.1262], ["C", 0.6667, 0.6667, 0.1262], ["C", 0.8333, 0.0, 0.1262], ["C", 0.6667, 0.1667, 0.1262], ["C", 0.8333, 0.5, 0.1262], ["C", 0.0, 0.8333, 0.1262], ["C", 0.0, 0.3333, 0.1262], ["Si", 0.1667, 0.6667, 0.1682], ["Si", 0.3333, 0.0, 0.1682], ["Si", 0.1667, 0.1667, 0.1682], ["Si", 0.3333, 0.5, 0.1682], ["Si", 0.5, 0.8333, 0.1682], ["Si", 0.5, 0.3333, 0.1682], ["Si", 0.6667, 0.6667, 0.1682], ["Si", 0.8333, 0.0, 0.1682], ["Si", 0.6667, 0.1667, 0.1682], ["Si", 0.8333, 0.5, 0.1682], ["Si", 0.0, 0.8333, 0.1682], ["Si", 0.0, 0.3333, 0.1682], ["C", 1.0, 0.5, 0.1821], ["C", 0.1667, 0.8333, 0.1821], ["C", 0.0, 0.0, 0.1821], ["C", 0.1667, 0.3333, 0.1821], ["C", 0.3333, 0.6667, 0.1821], ["C", 0.3333, 0.1667, 0.1821], ["C", 0.5, 0.5, 0.1821], ["C", 0.6667, 0.8333, 0.1821], ["C", 0.5, 1.0, 0.1821], ["C", 0.6667, 0.3333, 0.1821], ["C", 0.8333, 0.6667, 0.1821], ["C", 0.8333, 0.1667, 0.1821], ["Si", 1.0, 0.5, 0.2243], ["Si", 0.1667, 0.8333, 0.2243], ["Si", 0.0, 0.0, 0.2243], ["Si", 0.1667, 0.3333, 0.2243], ["Si", 0.3333, 0.6667, 0.2243], ["Si", 0.3333, 0.1667, 0.2243], ["Si", 0.5, 0.5, 0.2243], ["Si", 0.6667, 0.8333, 0.2243], ["Si", 0.5, 1.0, 0.2243], ["Si", 0.6667, 0.3333, 0.2243], ["Si", 0.8333, 0.6667, 0.2243], ["Si", 0.8333, 0.1667, 0.2243], ["C", 0.1667, 0.6667, 0.2383], ["C", 0.3333, 0.0, 0.2383], ["C", 0.1667, 0.1667, 0.2383], ["C", 0.3333, 0.5, 0.2383], ["C", 0.5, 0.8333, 0.2383], ["C", 0.5, 0.3333, 0.2383], ["C", 0.6667, 0.6667, 0.2383], ["C", 0.8333, 0.0, 0.2383], ["C", 0.6667, 0.1667, 0.2383], ["C", 0.8333, 0.5, 0.2383], ["C", 0.0, 0.8333, 0.2383], ["C", 0.0, 0.3333, 0.2383], ["H", 0.1667, 0.6667, 0.2622], ["H", 0.3333, 0.0, 0.2622], ["H", 0.1667, 0.1667, 0.2622], ["H", 0.3333, 0.5, 0.2622], ["H", 0.5, 0.8333, 0.2622], ["H", 0.5, 0.3333, 0.2622], ["H", 0.6667, 0.6667, 0.2622], ["H", 0.8333, 0.0, 0.2622], ["H", 0.6667, 0.1667, 0.2622], ["H", 0.8333, 0.5, 0.2622], ["H", 0.0, 0.8333, 0.2622], ["H", 0.0, 0.3333, 0.2622], ["O", 0.205, 0.8232, 0.6459], ["Ti", 0.3943, 0.3878, 0.7317], ["O", 0.1492, 0.7957, 0.8081], ["O", 0.0746, 0.7163, 0.9174], ["O", 0.0205, 0.4501, 0.7663], ["O", 0.3676, 0.5978, 0.7926], ["O", 0.8817, 0.7491, 0.8442], ["O", 0.6544, 0.3092, 0.6457], ["O", 0.2278, 0.7248, 0.6932], ["O", 0.5608, 0.6288, 0.9114], ["O", 0.6578, 0.4483, 0.6976], ["O", 0.4282, 0.0713, 0.9103], ["O", 0.4837, 0.3708, 0.8091], ["Al", 0.14, 0.488, 0.947], ["O", 0.6615, 0.3061, 0.8508], ["Ti", 0.0149, 0.8189, 0.9377], ["O", 0.198, 0.0552, 0.7841], ["O", 0.0037, 0.324, 0.7104], ["Al", 0.9379, 0.2136, 0.8238], ["O", 0.5475, 0.5398, 0.7479], ["O", 0.1459, 0.3289, 0.9633], ["Ti", 0.1304, 0.1745, 0.9345], ["O", 0.9167, 0.2853, 0.8582], ["O", 0.5032, 0.9948, 0.6472], ["Al", 0.3705, 0.829, 0.6678], ["Al", 0.1992, 0.4719, 0.7744], ["Al", 0.3124, 0.7745, 0.7307], ["O", 0.2024, 0.8415, 0.8685], ["O", 0.8157, 0.6534, 0.6471], ["O", 0.7412, 0.23, 0.9089], ["O", 0.7987, 0.2422, 0.8054], ["Al", 0.6821, 0.1839, 0.9474], ["Al", 0.7001, 0.7116, 0.9402], ["O", 0.974, 0.1026, 0.7533], ["Al", 0.9952, 0.1613, 0.7148], ["O", 0.2403, 0.3357, 0.7592], ["O", 0.7029, 0.8411, 0.8636], ["Ti", 0.1026, 0.1591, 0.781], ["O", 0.1274, 0.1291, 0.7015], ["Al", 0.136, 0.0342, 0.672], ["O", 0.33, 0.1697, 0.9643], ["Al", 0.6274, 0.0856, 0.7927], ["O", 0.815, 0.1618, 0.9644], ["Al", 0.9956, 0.6903, 0.8313], ["O", 0.6645, 0.0984, 0.7546], ["O", 0.7117, 0.7266, 0.6942], ["Ti", 0.2721, 0.9308, 0.7842], ["Al", 0.9317, 0.2857, 0.8986], ["O", 0.3932, 0.1664, 0.8603], ["Al", 0.3396, 0.4961, 0.6629], ["O", 0.2403, 0.5885, 0.7399], ["Al", 0.8777, 0.8504, 0.874], ["O", 0.3008, 0.6332, 0.9615], ["O", 0.8405, 0.6899, 0.9627], ["Al", 0.851, 0.4036, 0.8444], ["O", 0.7344, 0.3842, 0.755], ["O", 0.4718, 0.5656, 0.8509], ["O", 0.2907, 0.3181, 0.9172], ["O", 0.0517, 0.8451, 0.6874], ["Al", 0.0685, 0.6829, 0.6724], ["O", 0.0, 0.4946, 0.9649], ["O", 0.1031, 0.3163, 0.8048], ["O", 0.2853, 0.1213, 0.648], ["Ti", 0.6512, 0.996, 0.7229], ["Al", 0.6861, 0.7073, 0.7344], ["O", 0.8813, 0.5165, 0.8123], ["Al", 0.7388, 0.878, 0.8236], ["O", 0.3535, 0.6663, 0.6473], ["O", 0.6731, 0.828, 0.9624], ["O", 0.811, 0.1564, 0.6463], ["O", 0.9774, 0.5906, 0.7116], ["Al", 0.3355, 0.0268, 0.9454], ["O", 0.1712, 0.0063, 0.921], ["O", 0.3514, 0.6999, 0.8849], ["Ti", 0.5643, 0.2313, 0.8899], ["O", 0.5067, 0.5123, 0.647], ["Al", 0.0549, 0.485, 0.7266], ["O", 0.857, 0.8017, 0.9129], ["O", 0.9068, 0.04, 0.8172], ["O", 0.472, 0.0946, 0.8033], ["O", 0.5011, 0.0312, 0.9626], ["Ti", 0.227, 0.0138, 0.8794], ["Al", 0.5178, 0.6958, 0.8787], ["Ti", 0.4916, 0.5416, 0.8131], ["O", 0.9733, 0.983, 0.649], ["O", 0.0061, 0.5695, 0.8596], ["Al", 0.8016, 0.8927, 0.672], ["O", 0.6221, 0.8248, 0.7465], ["Al", 0.4696, 0.4435, 0.9254], ["O", 0.19, 0.3544, 0.6465], ["Ti", 0.1652, 0.6643, 0.8871], ["O", 0.5732, 0.3776, 0.9077], ["O", 0.6122, 0.9277, 0.8079], ["Ti", 0.6286, 0.3061, 0.7221], ["Ti", 0.0119, 0.7691, 0.7258], ["O", 0.6457, 0.7186, 0.8013], ["O", 0.0165, 0.0032, 0.963], ["O", 0.8647, 0.7586, 0.7453], ["Al", 0.6657, 0.166, 0.6613], ["O", 0.6676, 0.3232, 0.964], ["O", 0.6535, 0.1644, 0.6999], ["Al", 0.6665, 0.5702, 0.6712], ["O", 0.0062, 0.5349, 0.6479], ["O", 0.189, 0.8443, 0.7448], ["Al", 0.514, 0.7806, 0.7809], ["O", 0.5326, 0.5167, 0.9617], ["O", 0.4398, 0.2414, 0.7307], ["Al", 0.4968, 0.2373, 0.8277], ["O", 0.4715, 0.8803, 0.7047], ["O", 0.6683, 0.8385, 0.6456], ["O", 0.9912, 0.1698, 0.9122], ["O", 0.0805, 0.4627, 0.9091], ["O", 0.1883, 0.8652, 0.9647], ["O", 0.3716, 0.4706, 0.6989], ["Al", 0.8555, 0.4037, 0.7818], ["O", 0.8162, 0.0153, 0.7011], ["O", 0.06, 0.0008, 0.8699], ["O", 0.4005, 0.853, 0.7672]]}, "definitions": "The barrier for holes is the channel's valence edge less the insulator's, and that for electrons is the insulator's conduction edge less the channel's. By our own rule, the glass's valence edge passes over one filled level for every 20 anions, which in oxides usually puts it 0.2 to 0.7 eV under the highest, and with nitrogen can put it further. Its conduction edge passes over up to as many empty levels that are spread over fewer than ten atoms.", "run_times": ["r²SCAN and HSE06 on the channel's crystal (8 atoms): 8 s on 16 vCPUs (Intel Xeon).", "melt, quench and vibrations of the glass with PET-MAD, 6 runs (114 atoms): 2,612 to 3,048 s each on 4 vCPUs (AMD EPYC).", "r²SCAN relaxation of the glass in the DFT code, 6 runs (114 atoms): 104 to 600 s each on 16 vCPUs (AMD EPYC, Intel Xeon).", "levels of the glass in the DFT code, once with HSE06 and twice with dielectric-dependent PBE0, 6 runs (114 atoms): 201 to 953 s each on 16 vCPUs (AMD EPYC).", "melt and quench of the insulator on the channel with PET-MAD, 10 runs (286 atoms): 925 to 2,164 s each on 16 vCPUs (AMD EPYC, Intel Xeon).", "r²SCAN relaxation of the stack in the DFT code, 10 runs (382 atoms): 219 to 510 s each on 16 vCPUs (Intel Xeon)."]}